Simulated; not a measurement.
{"formula": "Rb2LiInF6", "space_group": "Fm-3m", "property": "orbital make-up of the electronic states", "method": {"name": "r²SCAN, with Löwdin's projections of the states", "program": "our DFT code", "known_error": "In our tests on 61 crystals, our DFT code and VASP agreed within 0.05 eV on a centre and 1 point on a share nine times in ten, but another choice of orbitals often changes a share by 10 to 60% of itself, and typically moves a centre by 0.1 eV, or by 0.3 for an early metal's d and 0.7 for a metal's p."}, "notes": ["Our DFT code projects the states on free atoms' orbitals, made orthogonal by Löwdin's method, and our own script averages over energy, so counts and shares are approximate.", "A shell's centre is the mean energy of the middle 80% of its filled states, over all its element's atoms, and its marks are the means around their 10% and 90% points. Its count includes its share of the bonds, so a formally empty shell has one too.", "What a shell has below the lowest energy that is counted, as in the 2s bands of N, O and F, is left out, so its count can be short.", "Energies are from the valence-band top, and states are counted down to −12 eV, or −17 for Rb 4p and In 5s. A shell may have gaps between its marks, so its centre is a mean and needn't be a level. Weight in a distant band can pull a mark far out, and the centre too.", "The shares of the highest filled and the lowest empty state are means over any states that are degenerate with them. Those within 0.3 eV can differ, since a flatter band nearby can outweigh that state.", "These states are calculated without spin–orbit coupling, which would split In 5p and Rb 4p.", "The remaining notes are on the crystal's structure and ground state.", "The gap of a halide in r²SCAN is typically 25 to 35% too narrow, by our tests."], "caution": "Some of these results are doubtful; see the notes after them.", "structure": {"cell": {"a": 8.382}, "sites": [["Rb", "8c", 0.25, 0.25, 0.25], ["Li", "4a", 0, 0, 0], ["In", "4b", 0.5, 0.5, 0.5], ["F", "24e", 0.2512, 0, 0]], "relaxed_in": "r²SCAN", "starting_structure": "a calculated one from the Materials Project"}, "values": {"filled_shells": {"Rb 4p": {"electrons_per_atom": 5.9, "centre_eV": -6.37, "lower_mark_eV": -6.5, "upper_mark_eV": -6.0}, "In 5s": {"electrons_per_atom": 0.4, "centre_eV": -3.63, "lower_mark_eV": -3.8, "upper_mark_eV": -3.5}, "In 5p": {"electrons_per_atom": 0.6, "centre_eV": -2.25, "lower_mark_eV": -5.7, "upper_mark_eV": -1.1}, "F 2p": {"electrons_per_atom": 5.7, "centre_eV": -0.81, "lower_mark_eV": -2.5, "upper_mark_eV": -0.1}}, "shares_within_0.3_eV_of_the_valence_band_top_percent": {"F 2p": 98, "the rest": 2}, "shares_within_0.3_eV_of_the_conduction_band_bottom_percent": {"In 5s": 33, "F 2p": 13, "the rest": 54}, "shares_of_the_highest_filled_state_percent": {"F 2p": 100}, "shares_of_the_lowest_empty_state_percent": {"In 5s": 30, "F 2p": 11, "the rest": 59}}, "ground_state": {"method": "r²SCAN", "program": "our DFT code", "energy_above_hull_meV_per_atom": 0, "magnetic_order": "none"}, "notes_on_the_results": {"notes": ["The highest energy at which Rb 4p holds most of the states is −6.12 eV, and the next band begins 2.15 eV above that.", "The rest of the states lies in shells that aren't named, such as most elements' outer s, or in no orbital, as between the atoms. At the conduction-band bottom it is so large that the named shells are a poor description. Most metals' empty p shells aren't projected on, so their neighbours' counts and shares take in part of that weight."]}, "run_times": {"this_property": ["Our DFT code, r²SCAN single point with density of states (10 atoms, 5×5×5 k-mesh, 12×12×12 k-mesh for the density of states): 4 s on 16 vCPUs (AMD EPYC)."]}}